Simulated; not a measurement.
{"formula": "YBi2WO8", "space_group": "Cmmm", "property": "magnetic ground state among collinear orders", "method": {"name": "r²SCAN", "program": "dft", "known_error": "On oxides and halides that come out as metals without a U in our tests, it told rightly whether a magnet has a net moment or is an antiferromagnet in 25 of 44, and gave moments to 32 of 38 that have no magnetic order. Its competing phases and elements may have used any of our builds. Put on one zero, their energies agreed within 0.13 meV per atom in nine of ten, but about one magnetic run in fifty ended in another state."}, "notes": ["The values leave out spin–orbit coupling."], "structure": {"cell": {"a": 7.175, "b": 7.209, "c": 6.746}, "sites": [["Y", "2a", 0, 0, 0], ["Bi", "4l", 0, 0.5, 0.2543], ["W", "2d", 0, 0, 0.5], ["O", "4i", 0, 0.3106, 0], ["O", "4j", 0, 0.2642, 0.5], ["O", "8o", 0.1793, 0, 0.2845]], "relaxed_in": "r²SCAN", "starting_structure": "a calculated one from the Alexandria database"}, "values": {"magnetic_order": "none", "kind_of_order_is_decided_in_this_method": true, "net_moment_μB_per_formula_unit": 0.0}, "ground_state": {"method": "r²SCAN", "program": "dft", "energy_above_hull_meV_per_atom": 144}, "notes_on_the_results": {"notes": ["No lower state came from starting with parallel spins.", "The ground state's Fermi level lies about 0.4 eV below a gap of about 1.5 eV, with 1 hole between them for every 12 atoms."]}}